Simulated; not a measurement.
{"formula": "Sr2Pd6As", "space_group": "C2/m", "property": "Bader charges", "method": {"name": "r²SCAN, with Bader's analysis of the density", "program": "our DFT code", "known_error": "In our tests on over 100 crystals, our DFT code's and VASP's mean charges of an element differed by 0.01 e in the median, and by about 0.3 e at most, in perchlorates, where our DFT code's match a calculation with all the electrons."}, "notes": ["Sites are numbered by element in the order of the structure's list, and are given only where an element's atoms differ by 0.05 e or more.", "A Bader charge is not an oxidation state: in a salt it's usually smaller, and in an alloy it also counts how the atoms share the space.", "Our own script averages the atoms' charges, and gives any maximum of the density on a bond between two like atoms of a non-metal or metalloid to those atoms.", "Electrons between the atoms, as in an electride, count as an atom's unless the density has a maximum there."], "structure": {"cell": {"a": 10.106, "b": 5.761, "c": 6.129, "beta": 105.48}, "sites": [["Sr", "4i", 0.3637, 0, 0.1706], ["Pd", "4i", 0.1165, 0, 0.69], ["Pd", "8j", 0.1408, 0.254, 0.3125], ["As", "2a", 0, 0, 0]], "relaxed_in": "r²SCAN", "starting_structure": "a calculated one from the Alexandria database"}, "values": {"mean_charges_e": {"Sr": 1.36, "Pd": -0.43, "As": -0.14}, "charges_of_unlike_sites_e": {"Pd1": -0.39, "Pd2": -0.45}, "mean_basin_volumes_Å3": {"Sr": 17.1, "Pd": 20.0, "As": 17.7}}, "ground_state": {"method": "r²SCAN", "program": "our DFT code", "energy_above_hull_meV_per_atom": 58, "magnetic_order": "none"}, "run_times": {"this_property": ["Our DFT code, r²SCAN single point with Bader charges (9 atoms, 540 k-points): 16 s on 16 vCPUs (AMD EPYC)."]}}